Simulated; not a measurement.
{"formula": "Ca2AgAu4Al3", "space_group": "P-4m2", "property": "electric field gradients and quadrupole couplings", "method": {"name": "r²SCAN", "program": "dft", "known_error": "In our tests on 74 crystals, 83 quadrupole couplings of various elements lay typically 10% from the measured ones, and within 25% four times in five, though small ones can be far off."}, "notes": ["Spin–orbit coupling is left out, which can move the gradients at and beside Au. In our tests it moved some heavy elements' by next to nothing, and Bi's in Bi₂Se₃ by over half."], "caution": "Some of these results are doubtful; see the notes after them.", "values": {"sites": null}, "structure": {"cell": {"a": 4.367, "c": 10.82}, "sites": [["Ca", "2g", 0, 0.5, 0.2516], ["Ag", "1a", 0, 0, 0], ["Au", "1c", 0.5, 0.5, 0.5], ["Au", "1d", 0, 0, 0.5], ["Au", "2g", 0, 0.5, 0.8512], ["Al", "1b", 0.5, 0.5, 0], ["Al", "2g", 0, 0.5, 0.6232]], "relaxed_in": "r²SCAN", "starting_structure": "a calculated one from the Alexandria database"}, "ground_state": {"method": "r²SCAN", "program": "dft", "energy_above_hull_meV_per_atom": 53, "magnetic_order": "none"}, "notes_on_the_results": {"notes": ["The gradients are for atoms at rest. Vzz is the tensor's principal value of largest size, in 10²¹ V/m², and η its asymmetry. C_Q is the size of eQVzz/h, for ¹⁹⁷Au, which has spin 3/2 and Q = +547 mb (Stone, IAEA, INDC(NDS)-0833, 2021). A site's number counts its element's sites in the structure's order. None is given as a value, since a gradient at Au didn't settle.", "The gradient at Au1 didn't settle, since its Vzz of about +2.42 changes by 0.68 on a coarser mesh of k-points.", "The gradient at Au2 didn't settle, since its Vzz of about +0.82 changes by 1.18 on a coarser mesh of k-points.", "At Au3, Vzz = +11.7 at right angles to c and η = 0.79, so ¹⁹⁷Au has C_Q = 155 MHz and its NQR line at 84.9 MHz. A coarser mesh of k-points changes it by 7%.", "By Löwdin's projections, Au3's d orbitals hold 9.65 electrons, and dxy + dx²−y² − (dxz + dyz)/2 − dz² is −0.06, with z along the axis of Vzz. These counts move charge from anions to cations, so they compare only between sites with like neighbours, and to about 0.03 electron. A positive imbalance makes Vzz more positive, but uneven p orbitals, which aren't counted, often outweigh it.", "Vzz at other sites: Ca +0.90, Ag +2.53, Al1 −0.94, Al2 −0.76.", "At another element's site that isn't called unsure, a coarser mesh of k-points may change the gradient by up to a quarter, or by 0.04 × 10²¹ V/m² where it is small."]}, "run_times": {"this_property": ["r²SCAN single point with electric field gradients, 2 runs (10 atoms, 800 eV cutoff): 51 s (968 k-points) and 2.0 min (1,960 k-points) on 16 vCPUs (AMD EPYC).", "r²SCAN single point (10 atoms, 432 k-points): 31 s on 4 vCPUs (AMD EPYC).", "Together these used 47 vCPU-minutes."]}}